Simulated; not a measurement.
{"formula": "KNaAs2O6", "space_group": "C2/c", "property": "effective masses", "method": {"name": "r²SCAN without spin–orbit coupling or phonons, as the bare bands' conductivity masses, averaged over each edge's carriers at 300 K", "program": "The DFT code and BoltzTraP2 26.3.1", "known_error": "We have no test on bands as narrow as its holes', whose masses depend strongly on the functional, and whose real carriers often hop as small polarons, while in our tests the electrons' masses of 12 semiconductors were 8% off HSE06's."}, "notes": ["A carrier's mass is the harmonic mean over directions.", "The distance to the next band is the least at one k-point, among the states within 0.1 eV of the edge.", "Coordinates of k are in the reciprocal axes of the conventional cell.", "The remaining notes are on the crystal's structure and ground state.", "The gap in r²SCAN is typically 20 to 30% too narrow, by our tests."], "values": {"electron_mass_mₑ": 0.56, "electron_masses_by_direction_mₑ": {"at 7° from c": 0.48, "along b": 0.6, "at 7° from the normal to the bc plane": 0.63}, "electron_density_of_states_mass_mₑ": 0.56, "effective_density_of_conduction_states_at_300_K_per_cm3": 1e+19, "conduction_bottom_at": "Γ", "distance_to_the_next_conduction_band_eV": 1.16, "hole_mass_mₑ": 9.8, "hole_masses_by_direction_mₑ": {"along a": 4.4, "along b": 24, "normal to the ab plane": 26}, "hole_density_of_states_mass_mₑ": 12, "effective_density_of_valence_states_at_300_K_per_cm3": 9.9e+20, "valence_top_at": "zone-boundary point k = (0, 1, 0)", "distance_to_the_next_valence_band_eV": 0.0}, "structure": {"cell": {"a": 10.882, "b": 11.253, "c": 4.894, "beta": 93.63}, "sites": [["K", "4e", 0, 0.107, 0.25], ["Na", "4e", 0, 0.7048, 0.25], ["As", "8f", 0.2183, 0.4116, 0.2562], ["O", "8f", 0.1252, 0.3049, 0.1557], ["O", "8f", 0.1314, 0.1028, 0.7385], ["O", "8f", 0.1733, 0.4528, 0.5868]], "relaxed_in": "r²SCAN", "starting_structure": "a calculated one from the Alexandria database"}, "ground_state": {"method": "r²SCAN", "program": "dft", "energy_above_hull_meV_per_atom": 29, "magnetic_order": "none"}, "run_times": {"this_property": ["r²SCAN single point with band energies, 5 runs (20 atoms, 30 k-points): from 16 s (bands at 60 k-points) to 36 s (bands at 320 k-points) on 16 vCPUs (Intel Xeon), summing to 2.4 min.", "BoltzTraP2, band interpolation and Boltzmann transport (20 atoms, 5 bands, 397 irreducible k-points): 5 s on 4 vCPUs (AMD EPYC).", "Together these used 38 vCPU-minutes."]}}